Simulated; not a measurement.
{"material": "ScNi on AlP(110)", "family": "metallic compounds on III–V and II–VI semiconductors", "design": {"semiconductor": "AlP", "face": "(110)", "contact": "ScNi"}, "name": "ScNi on AlP(110)", "semiconductor": "AlP", "semiconductor_face": "(110)", "contact": "ScNi", "contact_structure": "relaxed from COD 1523178", "contact_space_group": "Pm-3m", "spin": "none, so any magnetic order is left out", "terminating_element": null, "segregated_element": null, "method": "Periodic cells of alternating semiconductor and contact, each with two interfaces and its own orientation of the contact, which takes the strain. The learned potential PET-MAD chose each cell's endings and arrangement. Our DFT code then relaxed all but the semiconductor's middle in r²SCAN (PAW, 480 eV). A barrier joins r²SCAN's Fermi level to the bulk's HSE06 band edges through the electrostatic potential in that middle, with spin–orbit coupling in the valence edge. It and the interface energy are means of the cell's two interfaces. The interface energy is against the bulk semiconductor and the strained contact, whose strain energy is the learned potential's, at the chemical potentials given, which are in the middle of any range that is left free, and against the pure element for any added atoms. That with no reservoir has each cell at the potentials that favour it least, of those that the two crystals allow. A relaxation has settled once its forces are under 0.12 eV/Å and the next step promises under 0.03 eV, or once they are under 0.35 eV/Å and two steps have gained under 0.03 eV.", "check_against_measurements": {"summary": "This method failed its comparison with measurements on such contacts. Against 47 published barriers of cleanly laid contacts on III–V crystals, nearly all pure metals and two on an antimony-covered face, it was 0.30 eV off (root mean square), and 0.19 eV too low on average. The difference between two contacts on one crystal was 0.22 eV off, which is worse than the 0.17 eV of predicting none, though the difference between two semiconductors under one metal did beat that. These compounds, the ordered alloys and interface energies are unchecked. So these values are this method's, and aren't known to be a real contact's.", "properties": {}}, "notes": ["every interface is clean and at 0 K; the search lets the outer 3 to 4 Å of each crystal mix, which for a reactive metal can take up most or all of the contact, as that may be only 11 Å thick", "the search is short and can miss the lowest arrangement, and the barriers have no image lowering or band bending", "the k-mesh is shifted to leave out the zone's centre, so states at a band's very edge aren't sampled; a negative barrier means that the Fermi level lies in the band, and its size is rough", "VASP supplied the band edges' small steps from the k-mesh to the true extrema, and the spin–orbit shift"], "caution": "Some of these results are doubtful; see the notes after them.", "electron_barrier_eV": 0.45, "hole_barrier_eV": 1.81, "hse06_band_gap_eV": 2.26, "interface_energy_J_per_m2": -0.54, "interface_energy_with_no_reservoir_J_per_m2": 0.17, "values_are": "means over the cells", "cells_without_a_result": 0, "barrier_standard_error_eV": 0.24, "barrier_standard_error_is": "from the difference between a cell's two interfaces", "chemical_potentials_against_the_elements_eV": {"Al": -0.75, "P": -0.75, "Sc": -0.49, "Ni": -0.49}, "cells": [{"contact_face": "(110)", "contact_strains_percent": [0.4, 0.4], "area_angstrom2": 42.3, "formula": "Al24Ni18P29Sc20", "electron_barrier_eV": 0.39, "hole_barrier_eV": 1.87, "interface_energy_J_per_m2": -0.71, "rough_electron_barriers_at_the_semiconductors_upper_and_lower_faces_from_the_field_in_its_middle_eV": [0.86, -0.09], "depth_of_the_deepest_atom_whose_bonding_differs_from_the_bulks_angstrom": 3.7, "k_mesh": [6, 4, 1], "largest_force_eV_per_angstrom": 0.096, "relaxation_settled": true, "thickest_mixed_layer_angstrom": 4.4, "contact_atoms": 38, "contact_atoms_over_3.6_angstrom_from_the_semiconductors": 12, "structure_from_the_learned_potential": {"lattice_angstrom": [[0.0, 5.472, 0.0], [-7.738, 0.0, 0.0], [-2.652, 1.475, 38.879]], "species": ["Sc", "Sc", "Ni", "Ni", "Ni", "Sc", "Ni", "P", "P", "Ni", "Ni", "Sc", "Sc", "Sc", "Sc", "Al", "Al", "P", "P", "P", "P", "Al", "Al", "Al", "Al", "P", "P", "Al", "P", "Al", "P", "Al", "P", "Al", "P", "Al", "P", "Al", "P", "Al", "P", "Al", "P", "Al", "P", "Al", "P", "Al", "P", "Al", "P", "Al", "P", "Al", "P", "P", "Al", "P", "Al", "Sc", "P", "Sc", "Al", "P", "P", "Sc", "Al", "Ni", "Ni", "Sc", "Ni", "P", "P", "Sc", "Sc", "Sc", "Ni", "Ni", "Ni", "Sc", "Sc", "Sc", "Ni", "Ni", "Ni", "Sc", "Sc", "Sc", "Ni", "Ni", "Ni"], "cartesian_positions_angstrom": [[-0.88, 3.778, -16.763], [-3.345, 1.843, -16.588], [-3.511, 4.602, -16.753], [-6.034, 2.922, -16.544], [-0.623, 1.222, -16.44], [-5.874, 5.519, -16.212], [-1.94, 5.132, -14.954], [-3.867, 0.742, -14.256], [-0.001, 0.71, -14.333], [-5.773, 1.961, -14.185], [-1.904, 2.057, -14.175], [-3.902, 3.576, -14.091], [-7.647, 3.509, -13.968], [-5.798, 5.58, -12.475], [-1.916, 5.588, -12.387], [-1.925, 2.78, -11.84], [-5.768, 2.766, -11.837], [-3.857, 4.082, -11.375], [0.019, 4.068, -11.35], [-1.931, 1.396, -9.798], [-5.796, 1.394, -9.793], [0.01, 5.521, -9.538], [-3.867, 5.514, -9.542], [-1.928, 2.737, -7.778], [-5.798, 2.74, -7.778], [-7.733, 4.093, -7.691], [-3.861, 4.09, -7.692], [-3.867, 0.007, -5.766], [-5.801, 1.37, -5.847], [0.004, 0.007, -5.765], [-1.931, 1.368, -5.846], [-1.935, 2.736, -3.869], [-3.869, 4.104, -3.869], [-5.804, 2.736, -3.869], [0.0, 4.104, -3.869], [0.0, 0.0, -1.935], [-1.935, 1.368, -1.935], [-3.869, 0.0, -1.935], [-5.804, 1.368, -1.935], [-5.804, 2.736, 0.0], [0.0, 4.104, 0.0], [-1.935, 2.736, 0.0], [-3.869, 4.104, 0.0], [-3.869, 0.0, 1.935], [-5.804, 1.368, 1.935], [0.0, 0.0, 1.935], [-1.935, 1.368, 1.935], [-1.935, 2.736, 3.869], [-3.869, 4.104, 3.869], [-5.804, 2.736, 3.869], [0.0, 4.104, 3.869], [0.046, 0.015, 5.777], [-1.962, 1.278, 5.716], [-3.928, -0.067, 5.879], [-5.785, 1.397, 5.866], [-7.689, 4.219, 7.721], [-1.859, 2.761, 7.476], [-3.878, 4.104, 7.913], [-5.895, 2.644, 7.904], [-1.759, 4.711, 9.59], [-1.549, 1.769, 9.548], [-5.416, 4.389, 10.324], [-7.027, 1.839, 10.487], [-7.789, 4.043, 11.425], [-3.251, 4.907, 11.707], [-2.023, 2.257, 11.965], [-4.804, 1.35, 12.162], [-7.004, 0.341, 12.55], [-4.136, 3.408, 13.171], [-6.821, 2.901, 13.453], [-3.151, 0.305, 13.775], [-5.364, 5.106, 13.91], [-0.983, 1.107, 14.05], [-2.176, 3.407, 15.304], [-4.7, 1.627, 15.584], [-7.264, 5.194, 15.733], [-4.595, 4.296, 15.785], [-7.581, 2.389, 15.886], [-2.106, 0.678, 15.967], [-0.898, 1.519, 18.052], [-6.04, 3.325, 17.868], [-3.415, 5.174, 17.966], [-0.943, 4.169, 17.701], [-5.974, 0.628, 17.843], [-3.399, 2.517, 17.667], [-7.321, 5.137, 20.074], [-4.684, 1.603, 20.034], [-2.093, 3.382, 20.162], [-7.296, 2.359, 20.257], [-4.799, 4.248, 20.089], [-1.997, 0.734, 20.342]]}, "structure_relaxed_in_r2scan": {"lattice_angstrom": [[0.0, 5.472, 0.0], [-7.738, 0.0, 0.0], [-2.635, 1.464, 38.876]], "species": ["Sc", "Sc", "Ni", "Ni", "Ni", "Sc", "Ni", "P", "P", "Ni", "Ni", "Sc", "Sc", "Sc", "Sc", "Al", "Al", "P", "P", "P", "P", "Al", "Al", "Al", "Al", "P", "P", "Al", "P", "Al", "P", "Al", "P", "Al", "P", "Al", "P", "Al", "P", "Al", "P", "Al", "P", "Al", "P", "Al", "P", "Al", "P", "Al", "P", "Al", "P", "Al", "P", "P", "Al", "P", "Al", "Sc", "P", "Sc", "Al", "P", "P", "Sc", "Al", "Ni", "Ni", "Sc", "Ni", "P", "P", "Sc", "Sc", "Sc", "Ni", "Ni", "Ni", "Sc", "Sc", "Sc", "Ni", "Ni", "Ni", "Sc", "Sc", "Sc", "Ni", "Ni", "Ni"], "cartesian_positions_angstrom": [[-0.879, 3.806, -16.769], [-3.305, 1.827, -16.621], [-3.539, 4.566, -16.752], [-6.045, 2.923, -16.528], [-0.643, 1.224, -16.465], [-5.894, 5.536, -16.276], [-1.951, 5.163, -14.945], [-3.869, 0.749, -14.269], [-0.008, 0.69, -14.366], [-5.776, 1.919, -14.137], [-1.905, 2.083, -14.135], [-3.936, 3.584, -14.163], [-7.625, 3.484, -14.011], [-5.835, 5.558, -12.498], [-1.898, 5.569, -12.42], [-1.937, 2.776, -11.84], [-5.753, 2.759, -11.836], [-3.856, 4.084, -11.401], [0.02, 4.048, -11.347], [-1.927, 1.398, -9.78], [-5.79, 1.404, -9.769], [0.016, 5.528, -9.557], [-3.865, 5.518, -9.57], [-1.926, 2.743, -7.789], [-5.796, 2.742, -7.783], [-7.73, 4.105, -7.699], [-3.861, 4.103, -7.704], [-3.864, 0.008, -5.782], [-5.8, 1.378, -5.832], [0.003, 0.009, -5.779], [-1.93, 1.381, -5.836], [-1.935, 2.736, -3.869], [-3.869, 4.104, -3.869], [-5.804, 2.736, -3.869], [0.0, 4.104, -3.869], [0.0, 0.0, -1.935], [-1.935, 1.368, -1.935], [-3.869, 0.0, -1.935], [-5.804, 1.368, -1.935], [-5.804, 2.736, 0.0], [0.0, 4.104, 0.0], [-1.935, 2.736, 0.0], [-3.869, 4.104, 0.0], [-3.869, 0.0, 1.935], [-5.804, 1.368, 1.935], [0.0, 0.0, 1.935], [-1.935, 1.368, 1.935], [-1.935, 2.736, 3.869], [-3.869, 4.104, 3.869], [-5.804, 2.736, 3.869], [0.0, 4.104, 3.869], [0.039, 0.033, 5.786], [-1.971, 1.285, 5.706], [-3.931, -0.065, 5.903], [-5.787, 1.407, 5.865], [-7.713, 4.209, 7.69], [-1.868, 2.76, 7.482], [-3.876, 4.093, 7.91], [-5.907, 2.669, 7.914], [-1.733, 4.721, 9.616], [-1.581, 1.773, 9.554], [-5.327, 4.261, 10.466], [-7.038, 1.817, 10.483], [-7.747, 4.018, 11.409], [-3.183, 4.927, 11.732], [-2.039, 2.31, 11.973], [-4.794, 1.328, 12.149], [-7.02, 0.325, 12.555], [-4.122, 3.384, 13.168], [-6.795, 2.876, 13.452], [-3.127, 0.319, 13.778], [-5.362, 5.11, 13.881], [-0.988, 1.126, 14.018], [-2.176, 3.377, 15.305], [-4.692, 1.581, 15.579], [-7.273, 5.214, 15.689], [-4.612, 4.191, 15.724], [-7.527, 2.431, 15.873], [-2.06, 0.653, 15.954], [-0.89, 1.57, 17.997], [-6.032, 3.36, 17.863], [-3.426, 5.17, 17.885], [-0.914, 4.25, 17.726], [-6.024, 0.632, 17.837], [-3.414, 2.517, 17.672], [-7.346, 5.146, 20.083], [-4.698, 1.57, 20.006], [-2.139, 3.372, 20.128], [-7.31, 2.388, 20.218], [-4.77, 4.27, 20.076], [-2.081, 0.7, 20.218]]}}, {"contact_face": "(111)", "contact_strains_percent": [0.4, -1.6], "area_angstrom2": 84.7, "formula": "Al53Ni35P58Sc39", "electron_barrier_eV": 0.52, "hole_barrier_eV": 1.74, "interface_energy_J_per_m2": -0.38, "k_mesh": [4, 2, 1], "largest_force_eV_per_angstrom": 0.068, "relaxation_settled": true, "thickest_mixed_layer_angstrom": 2.1, "contact_atoms": 74, "contact_atoms_over_3.6_angstrom_from_the_semiconductors": 39, "structure_from_the_learned_potential": {"lattice_angstrom": [[-7.738, 0.0, 0.0], [-3.869, -10.944, 0.0], [-0.343, -1.672, 40.197]], "species": ["Ni", "Ni", "Ni", "Ni", "Ni", "Sc", "Sc", "Sc", "Sc", "Sc", "Ni", "Ni", "Ni", "Ni", "Ni", "P", "Al", "Al", "Sc", "Sc", "P", "P", "P", "Sc", "P", "Sc", "Al", "P", "Al", "P", "P", "Al", "P", "Al", "Al", "P", "P", "Al", "Al", "P", "Al", "P", "Al", "Al", "Al", "Al", "Al", "P", "P", "P", "P", "Al", "P", "Al", "P", "Al", "P", "Al", "P", "Al", "P", "Al", "P", "Al", "P", "Al", "P", "Al", "P", "Al", "P", "Al", "P", "Al", "P", "Al", "P", "Al", "P", "Al", "P", "Al", "P", "Al", "P", "Al", "P", "Al", "P", "Al", "P", "Al", "P", "Al", "P", "Al", "P", "Al", "P", "Al", "P", "Al", "P", "Al", "P", "Al", "P", "P", "P", "Al", "P", "P", "Al", "Al", "Al", "P", "Al", "Al", "Al", "Al", "P", "P", "P", "Sc", "Al", "Sc", "P", "P", "Sc", "P", "Sc", "P", "Sc", "Al", "P", "Ni", "Ni", "Ni", "Ni", "Ni", "Sc", "Sc", "Sc", "Sc", "Sc", "Ni", "Ni", "Ni", "Ni", "Ni", "Sc", "Sc", "Sc", "Sc", "Sc", "Ni", "Ni", "Ni", "Ni", "Ni", "Sc", "Sc", "Sc", "Sc", "Sc", "Ni", "Ni", "Ni", "Ni", "Ni", "Sc", "Sc", "Sc", "Sc", "Sc", "Ni", "Ni", "Ni", "Ni", "Ni", "Sc", "Sc", "Sc", "Sc", "Sc"], "cartesian_positions_angstrom": [[-4.025, -1.086, -17.733], [-3.913, -9.818, -17.5], [-7.749, -3.322, -17.386], [-7.802, -7.731, -17.108], [-3.895, -5.47, -16.848], [-1.384, -1.093, -16.837], [-5.224, -7.681, -16.306], [-9.086, -9.934, -16.459], [-9.023, -5.475, -16.228], [-5.166, -3.179, -16.308], [-6.864, -1.049, -15.975], [-6.527, -9.96, -15.732], [-10.352, -7.737, -15.578], [-2.513, -3.12, -15.562], [-6.435, -5.362, -15.401], [-3.713, -1.092, -15.484], [-3.912, -9.956, -15.109], [-7.773, -3.026, -15.039], [-7.733, -7.838, -14.36], [-3.853, -5.603, -14.15], [-9.794, -9.198, -13.79], [-5.688, -9.255, -13.712], [-5.75, -3.78, -13.649], [-5.712, -0.905, -13.679], [-1.898, -3.859, -13.534], [-1.992, -0.916, -13.606], [-7.67, -5.179, -13.357], [-3.872, -6.665, -11.683], [-9.786, -8.13, -11.657], [-7.706, -1.33, -11.682], [-7.738, -6.829, -11.643], [-5.7, -8.121, -11.622], [-3.854, -1.342, -11.654], [-5.798, -2.804, -11.467], [-1.898, -2.781, -11.423], [-9.664, -9.55, -9.749], [-5.79, -9.56, -9.733], [-7.722, 0.014, -9.726], [-3.861, 0.025, -9.712], [-5.802, -4.156, -9.59], [-3.863, -5.511, -9.654], [-1.925, -4.153, -9.568], [-7.736, -5.513, -9.631], [-9.672, -8.232, -7.756], [-5.79, -8.237, -7.746], [-5.804, -2.704, -7.7], [-1.924, -2.698, -7.689], [-7.73, -1.333, -7.765], [-3.867, -1.342, -7.762], [-7.73, -6.879, -7.728], [-3.862, -6.866, -7.731], [-7.735, -5.475, -5.798], [-9.67, -9.579, -5.815], [-3.867, -5.479, -5.799], [-5.8, -9.583, -5.808], [-3.868, 0.001, -5.798], [-5.799, -4.107, -5.804], [0.004, 0.003, -5.796], [-1.932, -4.107, -5.8], [-5.804, -2.736, -3.869], [-7.738, -6.84, -3.869], [-1.935, -2.736, -3.869], [-3.869, -6.84, -3.869], [-5.804, -8.208, -3.869], [-3.869, -1.368, -3.869], [-9.673, -8.208, -3.869], [-7.738, -1.368, -3.869], [-3.869, 0.0, -1.935], [-5.804, -4.104, -1.935], [0.0, 0.0, -1.935], [-1.935, -4.104, -1.935], [-3.869, -5.472, -1.935], [-5.804, -9.576, -1.935], [-7.738, -5.472, -1.935], [-9.673, -9.576, -1.935], [-5.804, -8.208, 0.0], [-3.869, -1.368, 0.0], [-9.673, -8.208, 0.0], [-7.738, -1.368, 0.0], [-1.935, -2.736, 0.0], [-3.869, -6.84, 0.0], [-5.804, -2.736, 0.0], [-7.738, -6.84, 0.0], [-3.869, -5.472, 1.935], [-5.804, -9.576, 1.935], [-7.738, -5.472, 1.935], [-9.673, -9.576, 1.935], [0.0, 0.0, 1.935], [-1.935, -4.104, 1.935], [-3.869, 0.0, 1.935], [-5.804, -4.104, 1.935], [-1.935, -2.736, 3.869], [-3.869, -6.84, 3.869], [-5.804, -2.736, 3.869], [-7.738, -6.84, 3.869], [-9.673, -8.208, 3.869], [-7.738, -1.368, 3.869], [-5.804, -8.208, 3.869], [-3.869, -1.368, 3.869], [-0.016, 0.01, 5.785], [-1.949, -4.118, 5.836], [-3.848, 0.011, 5.794], [-5.812, -4.141, 5.749], [-7.762, -5.492, 5.803], [-9.675, -9.578, 5.837], [-3.871, -5.501, 5.831], [-5.795, -9.559, 5.8], [-7.751, -6.887, 7.754], [-7.776, -1.372, 7.71], [-5.793, -2.611, 7.513], [-3.821, -1.358, 7.734], [-3.894, -6.83, 7.859], [-5.815, -8.225, 7.735], [-9.717, -8.248, 7.798], [-1.913, -2.819, 7.817], [-5.769, -3.932, 9.39], [-7.5, -5.457, 9.643], [-4.01, 0.03, 9.636], [-7.783, -0.008, 9.628], [-3.869, -5.24, 9.693], [-5.854, -9.564, 9.708], [-9.807, -9.491, 9.828], [-1.782, -4.178, 9.826], [-9.395, -6.789, 11.434], [-5.955, -2.734, 11.367], [-5.857, -7.562, 11.551], [-3.969, -1.498, 11.613], [-7.9, -1.318, 11.718], [-6.098, -10.583, 12.111], [-4.119, -5.545, 12.137], [-1.956, -3.188, 12.32], [-7.978, -8.708, 12.344], [-9.742, -10.686, 12.44], [-6.758, -5.081, 12.532], [-4.24, -9.179, 13.467], [-2.462, -5.615, 13.691], [-9.939, -8.21, 13.597], [-7.124, -2.809, 13.404], [-7.817, -6.902, 13.676], [-3.439, -1.058, 13.812], [-4.623, -3.338, 14.145], [-4.659, -6.847, 14.458], [-0.621, -0.738, 14.482], [-7.851, -9.399, 14.786], [-8.124, -4.737, 14.913], [-5.563, -0.764, 15.192], [-2.115, -2.84, 15.145], [-5.416, -9.349, 15.576], [-9.379, -7.035, 15.646], [-5.652, -4.931, 15.947], [-3.054, -4.996, 16.445], [-6.84, -2.627, 16.365], [-3.085, -0.737, 16.387], [-10.692, -9.286, 16.107], [-6.914, -7.118, 16.598], [-4.366, -2.84, 17.141], [-0.397, -0.47, 17.202], [-8.183, -9.293, 17.444], [-4.299, -7.204, 17.298], [-8.122, -4.963, 17.52], [-9.515, -7.167, 18.302], [-5.569, -4.974, 18.415], [-1.69, -2.771, 18.075], [-5.61, -0.478, 18.138], [-5.581, -9.362, 18.189], [-2.94, -4.919, 19.151], [-6.966, -2.732, 18.985], [-3.059, -0.527, 19.096], [-10.76, -9.344, 19.049], [-6.82, -7.182, 19.312], [-8.184, -9.269, 20.135], [-4.273, -7.221, 20.11], [-8.181, -5.019, 20.128], [-4.282, -2.719, 19.868], [-0.437, -0.535, 19.981], [-9.319, -7.133, 21.206], [-5.554, -4.993, 21.102], [-1.815, -2.766, 20.757], [-5.618, -0.558, 20.931], [-5.55, -9.338, 21.015], [-3.034, -0.49, 21.776], [-10.713, -9.267, 21.998], [-6.746, -7.17, 22.078], [-3.045, -5.085, 21.885], [-6.858, -2.772, 21.63]]}, "structure_relaxed_in_r2scan": {"lattice_angstrom": [[-7.738, 0.0, 0.0], [-3.869, -10.944, 0.0], [-0.368, -1.703, 40.198]], "species": ["Ni", "Ni", "Ni", "Ni", "Ni", "Sc", "Sc", "Sc", "Sc", "Sc", "Ni", "Ni", "Ni", "Ni", "Ni", "P", "Al", "Al", "Sc", "Sc", "P", "P", "P", "Sc", "P", "Sc", "Al", "P", "Al", "P", "P", "Al", "P", "Al", "Al", "P", "P", "Al", "Al", "P", "Al", "P", "Al", "Al", "Al", "Al", "Al", "P", "P", "P", "P", "Al", "P", "Al", "P", "Al", "P", "Al", "P", "Al", "P", "Al", "P", "Al", "P", "Al", "P", "Al", "P", "Al", "P", "Al", "P", "Al", "P", "Al", "P", "Al", "P", "Al", "P", "Al", "P", "Al", "P", "Al", "P", "Al", "P", "Al", "P", "Al", "P", "Al", "P", "Al", "P", "Al", "P", "Al", "P", "Al", "P", "Al", "P", "Al", "P", "P", "P", "Al", "P", "P", "Al", "Al", "Al", "P", "Al", "Al", "Al", "Al", "P", "P", "P", "Sc", "Al", "Sc", "P", "P", "Sc", "P", "Sc", "P", "Sc", "Al", "P", "Ni", "Ni", "Ni", "Ni", "Ni", "Sc", "Sc", "Sc", "Sc", "Sc", "Ni", "Ni", "Ni", "Ni", "Ni", "Sc", "Sc", "Sc", "Sc", "Sc", "Ni", "Ni", "Ni", "Ni", "Ni", "Sc", "Sc", "Sc", "Sc", "Sc", "Ni", "Ni", "Ni", "Ni", "Ni", "Sc", "Sc", "Sc", "Sc", "Sc", "Ni", "Ni", "Ni", "Ni", "Ni", "Sc", "Sc", "Sc", "Sc", "Sc"], "cartesian_positions_angstrom": [[-4.054, -1.058, -17.697], [-3.91, -9.811, -17.497], [-7.734, -3.306, -17.394], [-7.774, -7.731, -17.148], [-3.89, -5.464, -16.896], [-1.377, -1.077, -16.786], [-5.225, -7.674, -16.326], [-9.095, -9.919, -16.458], [-9.024, -5.464, -16.24], [-5.166, -3.189, -16.314], [-6.863, -1.034, -15.945], [-6.554, -9.994, -15.725], [-10.37, -7.721, -15.562], [-2.533, -3.112, -15.541], [-6.453, -5.369, -15.412], [-3.698, -1.112, -15.474], [-3.909, -9.922, -15.084], [-7.773, -3.03, -15.031], [-7.726, -7.826, -14.404], [-3.862, -5.621, -14.187], [-9.772, -9.195, -13.801], [-5.709, -9.266, -13.718], [-5.762, -3.794, -13.662], [-5.706, -0.904, -13.691], [-1.903, -3.887, -13.542], [-1.952, -0.925, -13.597], [-7.682, -5.194, -13.37], [-3.876, -6.678, -11.693], [-9.78, -8.125, -11.687], [-7.711, -1.356, -11.668], [-7.742, -6.83, -11.64], [-5.71, -8.125, -11.652], [-3.851, -1.359, -11.648], [-5.794, -2.818, -11.492], [-1.903, -2.806, -11.436], [-9.668, -9.542, -9.756], [-5.792, -9.552, -9.739], [-7.724, 0.016, -9.742], [-3.864, 0.03, -9.741], [-5.799, -4.154, -9.596], [-3.866, -5.515, -9.674], [-1.926, -4.161, -9.566], [-7.731, -5.512, -9.65], [-9.674, -8.233, -7.769], [-5.791, -8.236, -7.761], [-5.803, -2.707, -7.72], [-1.927, -2.702, -7.705], [-7.733, -1.334, -7.766], [-3.867, -1.336, -7.773], [-7.731, -6.876, -7.729], [-3.864, -6.863, -7.732], [-7.735, -5.476, -5.81], [-9.67, -9.576, -5.811], [-3.867, -5.476, -5.81], [-5.802, -9.58, -5.806], [-3.868, -0.002, -5.812], [-5.801, -4.1, -5.803], [0.004, 0.001, -5.809], [-1.932, -4.102, -5.796], [-5.804, -2.736, -3.869], [-7.738, -6.84, -3.869], [-1.935, -2.736, -3.869], [-3.869, -6.84, -3.869], [-5.804, -8.208, -3.869], [-3.869, -1.368, -3.869], [-9.673, -8.208, -3.869], [-7.738, -1.368, -3.869], [-3.869, 0.0, -1.935], [-5.804, -4.104, -1.935], [0.0, 0.0, -1.935], [-1.935, -4.104, -1.935], [-3.869, -5.472, -1.935], [-5.804, -9.576, -1.935], [-7.738, -5.472, -1.935], [-9.673, -9.576, -1.935], [-5.804, -8.208, 0.0], [-3.869, -1.368, 0.0], [-9.673, -8.208, 0.0], [-7.738, -1.368, 0.0], [-1.935, -2.736, 0.0], [-3.869, -6.84, 0.0], [-5.804, -2.736, 0.0], [-7.738, -6.84, 0.0], [-3.869, -5.472, 1.935], [-5.804, -9.576, 1.935], [-7.738, -5.472, 1.935], [-9.673, -9.576, 1.935], [0.0, 0.0, 1.935], [-1.935, -4.104, 1.935], [-3.869, 0.0, 1.935], [-5.804, -4.104, 1.935], [-1.935, -2.736, 3.869], [-3.869, -6.84, 3.869], [-5.804, -2.736, 3.869], [-7.738, -6.84, 3.869], [-9.673, -8.208, 3.869], [-7.738, -1.368, 3.869], [-5.804, -8.208, 3.869], [-3.869, -1.368, 3.869], [-0.012, 0.008, 5.799], [-1.951, -4.108, 5.828], [-3.849, 0.01, 5.809], [-5.812, -4.127, 5.757], [-7.761, -5.485, 5.81], [-9.676, -9.576, 5.821], [-3.874, -5.498, 5.846], [-5.794, -9.561, 5.794], [-7.756, -6.891, 7.713], [-7.78, -1.357, 7.727], [-5.8, -2.612, 7.556], [-3.821, -1.35, 7.747], [-3.898, -6.824, 7.855], [-5.816, -8.221, 7.74], [-9.72, -8.24, 7.791], [-1.908, -2.82, 7.831], [-5.781, -3.965, 9.411], [-7.485, -5.529, 9.645], [-4.012, 0.045, 9.661], [-7.777, 0.016, 9.653], [-3.861, -5.247, 9.714], [-5.852, -9.55, 9.711], [-9.797, -9.472, 9.807], [-1.763, -4.205, 9.792], [-9.375, -6.836, 11.424], [-5.96, -2.736, 11.372], [-5.792, -7.602, 11.642], [-3.974, -1.517, 11.606], [-7.883, -1.324, 11.704], [-6.095, -10.615, 12.129], [-4.098, -5.548, 12.139], [-1.954, -3.195, 12.302], [-7.95, -8.73, 12.329], [-9.718, -10.685, 12.474], [-6.777, -5.098, 12.549], [-4.244, -9.165, 13.478], [-2.435, -5.612, 13.658], [-9.95, -8.209, 13.581], [-7.156, -2.827, 13.385], [-7.877, -6.89, 13.676], [-3.439, -1.045, 13.808], [-4.621, -3.248, 14.176], [-4.59, -6.831, 14.5], [-0.571, -0.728, 14.477], [-7.856, -9.362, 14.784], [-8.122, -4.75, 14.91], [-5.538, -0.709, 15.27], [-2.057, -2.822, 15.097], [-5.412, -9.35, 15.552], [-9.412, -7.04, 15.667], [-5.645, -4.919, 15.942], [-3.045, -4.953, 16.442], [-6.858, -2.641, 16.376], [-3.039, -0.709, 16.372], [-10.694, -9.279, 16.152], [-6.896, -7.114, 16.585], [-4.361, -2.8, 17.128], [-0.388, -0.47, 17.186], [-8.178, -9.287, 17.427], [-4.265, -7.17, 17.286], [-8.134, -4.968, 17.509], [-9.502, -7.159, 18.315], [-5.576, -4.965, 18.402], [-1.691, -2.754, 18.105], [-5.607, -0.505, 18.157], [-5.57, -9.343, 18.2], [-2.945, -4.918, 19.16], [-6.951, -2.722, 19.002], [-3.057, -0.532, 19.083], [-10.74, -9.332, 19.142], [-6.82, -7.182, 19.301], [-8.174, -9.295, 20.129], [-4.284, -7.193, 20.12], [-8.19, -5.006, 20.122], [-4.286, -2.737, 19.899], [-0.454, -0.538, 20.002], [-9.351, -7.138, 21.199], [-5.574, -4.996, 21.112], [-1.797, -2.753, 20.779], [-5.651, -0.571, 20.925], [-5.555, -9.352, 21.073], [-3.051, -0.536, 21.791], [-10.731, -9.282, 22.004], [-6.799, -7.176, 22.068], [-3.044, -5.057, 21.897], [-6.892, -2.787, 21.66]]}}], "notes_on_the_results": {"notes": ["in cells 1 and 2 the two interfaces together are rich in the semiconductor's anions, as the search could choose among a face's endings and add atoms; a real contact with fewer to draw on could have another barrier", "at electron barriers under 0.04 eV the Fermi level is inside r²SCAN's own conduction band, whose electrons may hold the barrier up", "in all of its cells the two crystals have mixed, so the interface isn't abrupt: the barrier there is that of the mixed layer found, and not of the contact's own crystal and face, and the interface energy includes the heat of that reaction, as far as this thin cell and short search let it go", "the search could add or remove atoms at the chemical potentials given, as if from a reservoir, and the interface energy includes what that gained; had the two crystals been their only source, with pure elements left over, the same cells would give 0.17 J/m², or less if those elements reacted in turn"]}, "run_times": ["structure search with the learned potential PET-MAD, 5 runs (91 to 195 atoms): 475 to 1,093 s each on 16 vCPUs (AMD EPYC).", "r²SCAN relaxation in our DFT code, 2 runs (91 to 185 atoms): 81 to 246 s each on 16 vCPUs (AMD EPYC).", "r²SCAN single point in our DFT code (91 atoms): 1,031 s on 16 vCPUs (Intel Xeon).", "r²SCAN single point in our DFT code (185 atoms): 254 s on 16 vCPUs (AMD EPYC)."]}